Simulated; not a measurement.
{"formula": "CaZrO3", "space_group": "R3c", "property": "large polarons", "method": {"name": "r²SCAN, by Fröhlich's model and Feynman's solution of it, from the band masses, the Born charges and the vibrations at Γ", "program": "dft", "known_error": "In our tests on six simple semiconductors and halides, the electrons' coupling lay within 20% of the value that follows from measurements in five (listed by Devreese, arXiv:cond-mat/0004497) and was half of it in CuCl (whose measured phonon we took from memory), and holes, edges of d or f bands and compounds of Pb, Bi or Po weren't tested."}, "notes": ["Masses are in electron masses, at the polar phonons' energy from each band edge, and α is the Fröhlich coupling. The model leaves out short-range forces, which can trap a carrier whatever its α.", "Here k is in the reciprocal vectors of the cell that is given.", "The remaining notes are on the crystal's structure and ground state.", "The gap in r²SCAN is typically 20 to 30% too narrow, by our tests."], "structure": {"cell": {"a": 5.653, "c": 14.361}, "sites": [["Ca", "6a", 0, 0, 0], ["Zr", "6a", 0, 0, 0.2253], ["O", "18b", 0.075, 0.3481, 0.2942]], "relaxed_in": "r²SCAN", "starting_structure": "a calculated one from the Open Quantum Materials Database"}, "values": {"electron_frohlich_coupling": 4.25, "electron_polaron_binding_meV": 362, "electron_polaron_mass_m_e": 7.7, "hole_frohlich_coupling": 4.67, "hole_polaron_binding_meV": 400, "hole_polaron_mass_m_e": 14, "mean_longitudinal_polar_phonon_meV": 80}, "ground_state": {"method": "r²SCAN", "program": "dft", "energy_above_hull_meV_per_atom": 12, "magnetic_order": "none"}, "notes_on_the_results": {"notes": ["ε∞ is 4.14 and ε₀ is 22.0, and 1/ε∞ − 1/ε₀, as a mean over directions, is 0.196. The longitudinal polar modes that screen most lie between 53 and 90 meV.", "Electrons, at a point near k = (0.02, 0.13, 0.04): the conductivity mass is 2.3, and α uses ⟨√m⟩² = 2.7. Summed over the polar modes, α is 4.25, and with a mean phonon of 80 meV the length √(ħ/2mω) is 4.2 Å. The polaron is bound by 362 meV, and its mass is 7.7. With the band's anisotropy, the coupling adds to the polaron's mass, to first order, as α = 5.17 would in a round band. By direction and band, the masses run from about 1.1 to 5.4 or more, so one mass stands for them only roughly. So heavy a carrier, with so short a length, may really be a small polaron, which this model doesn't describe. The band is no ellipsoid, and by a rough estimate its warping could change the polaron's mass by a tenth to a fifth.", "Holes, at a point near k = (0.14, 0.43, 1): the conductivity mass is 4.0, and α uses ⟨√m⟩² = 3.3. Summed over the polar modes, α is 4.67, and with a mean phonon of 80 meV the length √(ħ/2mω) is 3.8 Å. The polaron is bound by 400 meV, and its mass is 14. So heavy a carrier, with so short a length, may really be a small polaron, which this model doesn't describe. The band is no ellipsoid, and by a rough estimate its warping could change the polaron's mass by a tenth to a fifth.", "Each band within 0.12 eV of an edge is calculated out to 0.4 Å⁻¹ from it, and interpolated smoothly between the calculated directions. The conductivity mass is from the carriers' mean squared speed in those bands, by Boltzmann's weights. Their kT is set to two fifths of the phonons' energy, so that a parabolic band's current would be carried at that energy.", "For the coupling and the range of masses, a band is taken as a parabola in each direction, which understates α and the polaron's mass where it flattens further out. Where it doesn't reach the phonons' energy, the parabola is fitted where it comes nearest to that, and is rough. In the coupling, a split-off band counts by its Boltzmann factor at 300 K, or is left out if it's over 0.04 eV away and flat in some direction. A polaron's mass is the conductivity mass times the factor that Feynman's whole solution gives for the ellipsoid that best fits its band.", "The remaining notes are on the crystal's structure and ground state.", "The crystal lies 12 meV per atom above another structure of this formula, a measured one (COD 1532747) in space group Pnma."]}, "run_times": {"this_property": ["r²SCAN DFPT Γ-point phonons, permittivity and Born charges with their ground state (10 atoms, 4×4×4 k-mesh, further k-points of its own for the field's response): 15 s on 16 vCPUs (AMD EPYC).", "r²SCAN single point with band energies, 2 runs (10 atoms, 4×4×4 k-mesh): 14 s (bands at 393 k-points) and 16 s (bands at 197 k-points) on 16 vCPUs (AMD EPYC).", "r²SCAN single point with band energies, 2 runs (10 atoms, 4×4×4 k-mesh, bands at 1 k-point): 7 s each on 4 vCPUs (AMD EPYC).", "Together these used 13 vCPU-minutes."]}}